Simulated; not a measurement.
{"formula": "SrPd2In", "space_group": "Pmma", "property": "Bader charges", "method": {"name": "r²SCAN, with Bader's analysis of the density", "program": "our DFT code", "known_error": "In our tests on over 100 crystals, our DFT code's and VASP's mean charges of an element differed by 0.01 e in the median, and by about 0.3 e at most, in perchlorates, where our DFT code's match a calculation with all the electrons."}, "notes": ["Sites are numbered by element in the order of the structure's list, and are given only where an element's atoms differ by 0.05 e or more.", "A Bader charge is not an oxidation state: in a salt it's usually smaller, and in an alloy it also counts how the atoms share the space.", "Our own script averages the atoms' charges, and gives any maximum of the density on a bond between two like atoms of a non-metal or metalloid to those atoms.", "Electrons between the atoms, as in an electride, count as an atom's unless the density has a maximum there."], "structure": {"cell": {"a": 5.651, "b": 4.477, "c": 7.189}, "sites": [["Sr", "2e", 0.25, 0, 0.2823], ["Pd", "2b", 0, 0.5, 0], ["Pd", "2e", 0.25, 0, 0.8632], ["In", "2f", 0.25, 0.5, 0.6592]], "relaxed_in": "r²SCAN", "starting_structure": "a calculated one from the Alexandria database"}, "values": {"mean_charges_e": {"Sr": 1.36, "Pd": -0.61, "In": -0.15}, "charges_of_unlike_sites_e": {"Pd1": -0.54, "Pd2": -0.68}, "mean_basin_volumes_Å3": {"Sr": 19.3, "Pd": 21.1, "In": 29.4}}, "ground_state": {"method": "r²SCAN", "program": "our DFT code", "energy_above_hull_meV_per_atom": 43, "magnetic_order": "none"}, "notes_on_the_results": {"notes": ["The remaining notes are on the crystal's structure and ground state.", "Another structure of this formula, one from OQMD in space group P6_3/mmc, lies 31 meV per atom below the crystal."]}, "run_times": {"this_property": ["Our DFT code, r²SCAN single point with Bader charges (8 atoms, 480 k-points): 37 s on 4 vCPUs (Intel Xeon)."]}}